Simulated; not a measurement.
{"formula": "Mg3(BO3)(OH)2F", "space_group": "Pm", "property": "refractive index and optical absorption", "method": {"name": "r²SCAN by independent particles, moved to HSE06's gap, without excitons, local fields, phonons or spin–orbit coupling", "program": "dft", "known_error": "In our tests on 54 crystals with direct gaps over 1.2 eV, it missed the refractive index measured below the gap by 3% on average, while Abbe numbers were about a quarter too high, and absorption near the edge was often only half the measured."}, "notes": ["The remaining notes are on the crystal's structure and ground state.", "The gap in r²SCAN is typically 20 to 30% too narrow, by our tests."], "structure": {"cell": {"a": 8.925, "b": 3.117, "c": 8.943, "beta": 119.62}, "sites": [["Mg", "1a", 0, 0, 0], ["Mg", "1a", 0.2864, 0, 0.5927], ["Mg", "1a", 0.5921, 0, 0.3061], ["Mg", "1b", 0.255, 0.5, 0.9351], ["Mg", "1b", 0.659, 0.5, 0.6262], ["Mg", "1b", 0.9706, 0.5, 0.345], ["H", "1a", 0.4889, 0, 0.9882], ["H", "1a", 0.5988, 0, 0.7953], ["H", "1a", 0.788, 0, 0.1234], ["H", "1b", 0.7785, 0.5, 0.9519], ["B", "1a", 0.9607, 0, 0.6346], ["B", "1b", 0.2943, 0.5, 0.3001], ["O", "1a", 0.0275, 0, 0.5232], ["O", "1a", 0.0723, 0, 0.811], ["O", "1a", 0.4259, 0, 0.0495], ["O", "1a", 0.5364, 0, 0.6721], ["O", "1a", 0.7835, 0, 0.5673], ["O", "1a", 0.9113, 0, 0.174], ["O", "1b", 0.183, 0.5, 0.124], ["O", "1b", 0.2286, 0.5, 0.4122], ["O", "1b", 0.4713, 0.5, 0.3639], ["O", "1b", 0.8322, 0.5, 0.8816], ["F", "1b", 0.3224, 0.5, 0.7535], ["F", "1b", 0.7188, 0.5, 0.2708]], "relaxed_in": "r²SCAN", "starting_structure": "a calculated one from the Materials Project"}, "values": {"refractive_index_at_long_wavelengths": 1.55, "electronic_permittivity": 2.41, "refractive_index_at_589_nm": 1.56, "refractive_index_at_589_nm_by_polarisation": {"along b": 1.54, "at 59° from c": 1.57, "at 30° from a": 1.58}, "birefringence_at_long_wavelengths": 0.04, "birefringence_at_589_nm": 0.041, "abbe_number": 79, "onset_of_direct_absorption_at_1_per_μm_eV": 6.18, "onset_above_band_gap_eV": 0.37, "onset_of_direct_absorption_at_10_per_μm_eV": 8.89, "direct_absorption_at_589_nm_per_μm": 0, "efficiency_of_an_ideal_solar_cell_0.5_μm_thick_by_direct_absorption_percent": 0.0}, "ground_state": {"method": "r²SCAN", "program": "dft", "energy_above_hull_meV_per_atom": 0, "magnetic_order": "none"}, "notes_on_the_results": {"notes": ["Every transition is moved up by 1.23 eV, which makes the least direct gap 5.87 eV, as in HSE06. The band gap in HSE06 is 5.81 eV, and without phonons nothing is absorbed between the two.", "The transition across r²SCAN's least direct gap, at Γ, is weak: its Kane energy 2|p|²/m is 0.02 eV, as a mean over polarisations. The first transition at that point whose mean Kane energy is 1 eV or more lies 0.46 eV higher.", "Direct absorption that is under 1 per μm, but can still matter in a thick piece, begins at the least direct gap of 5.87 eV.", "Some polarisation reaches 1 per μm at 6.15 eV, and at 6.28 eV all of them do, a spread of 0.12 eV. The first polarisation lies along b and the last at 9° from c, 90° apart.", "Up to 13 eV, the mean ε₂, smoothed by 0.1 eV, has peaks of 0.35 at 6.8 eV, 2.0 at 10.4 eV and 2.2 at 11.6 eV.", "The onsets share the error of HSE06's gap. In our tests on crystals other than halides to which it gave 4 to 6 eV, HSE06 missed 14 measured band gaps by 0.4 eV on average, nearly always too narrow, and 28 edges of absorption by as much, either way."]}, "run_times": {"this_property": ["HSE06 single point with band energies (24 atoms, 30 k-points, bands at 7 k-points): 14 s on 16 vCPUs (AMD EPYC).", "r²SCAN single point with independent-particle optics (24 atoms, 80 k-points, 20-point k-mesh for the optics, 128 bands, k·p interpolation between the k-points): 82 s on 4 vCPUs (Intel Xeon).", "r²SCAN single point with independent-particle optics (24 atoms, 80 k-points, 1 k-point for the optics, 39 empty bands): 58 s on 4 vCPUs (Intel Xeon).", "Together these used 13 vCPU-minutes."]}}